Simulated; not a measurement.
{"formula": "Ca3ZrSi2O9", "space_group": "P2_1/c", "property": "electric field gradients and quadrupole couplings", "method": {"name": "r²SCAN", "program": "dft", "known_error": "In our tests on 74 crystals, 83 quadrupole couplings of various elements lay typically 10% from the measured ones, and within 25% four times in five, though small ones can be far off."}, "notes": ["The gradients are for atoms at rest. Vzz is the tensor's principal value of largest size. A coupling is the size of eQVzz/h, for the isotope's tabulated quadrupole moment Q (Stone, IAEA, INDC(NDS)-0833, 2021). A site's number counts its element's sites in the structure's order.", "The remaining notes are on the crystal's structure and ground state.", "The gap in r²SCAN is typically 20 to 30% too narrow, by our tests."], "caution": "Some of these results are doubtful; see the notes after them.", "structure": {"cell": {"a": 7.374, "b": 10.181, "c": 10.425, "beta": 91.09}, "sites": [["Ca", "4e", 0.1183, 0.1721, 0.0883], ["Ca", "4e", 0.3646, 0.0788, 0.3871], ["Ca", "4e", 0.3732, 0.6955, 0.4003], ["Zr", "4e", 0.1228, 0.5643, 0.1149], ["Si", "4e", 0.1674, 0.6234, 0.6833], ["Si", "4e", 0.4017, 0.1352, 0.809], ["O", "4e", 0.0856, 0.0047, 0.2532], ["O", "4e", 0.095, 0.111, 0.511], ["O", "4e", 0.1063, 0.7363, 0.2436], ["O", "4e", 0.1418, 0.6191, 0.5308], ["O", "4e", 0.3061, 0.5002, 0.2631], ["O", "4e", 0.3425, 0.6083, 0.0154], ["O", "4e", 0.3557, 0.235, 0.2246], ["O", "4e", 0.3792, 0.1679, 0.9585], ["O", "4e", 0.3834, 0.6063, 0.7265]], "relaxed_in": "r²SCAN", "starting_structure": "a measured one from the Crystallography Open Database"}, "values": {"sites": {"Ca1": {"Vzz_1e21_V_per_m2": 3.24, "asymmetry": 0.77, "isotope": "43Ca", "quadrupole_coupling_size_MHz": 3.2, "highest_NQR_line_MHz": 0.641}, "Ca2": {"Vzz_1e21_V_per_m2": -3.37, "asymmetry": 0.87, "isotope": "43Ca", "quadrupole_coupling_size_MHz": 3.33, "highest_NQR_line_MHz": 0.656}, "Ca3": {"Vzz_1e21_V_per_m2": 2.82, "asymmetry": 0.45, "isotope": "43Ca", "quadrupole_coupling_size_MHz": 2.79, "highest_NQR_line_MHz": 0.585}, "Zr": {"Vzz_1e21_V_per_m2": 11.3, "asymmetry": 0.53, "isotope": "91Zr", "quadrupole_coupling_size_MHz": 48.2, "highest_NQR_line_MHz": 13.8}, "Si1": {"Vzz_1e21_V_per_m2": 3.54, "asymmetry": 0.32}, "Si2": {"Vzz_1e21_V_per_m2": 3.78, "asymmetry": 0.16}, "O1": {"Vzz_1e21_V_per_m2": 4.32, "asymmetry": 0.42, "Vzz_axis": "towards a neighbouring Si", "isotope": "17O", "quadrupole_coupling_size_MHz": 2.67, "highest_NQR_line_MHz": 0.776}, "O2": {"Vzz_1e21_V_per_m2": 0.78, "asymmetry": 0.29, "Vzz_axis": "at 37° to its shortest bond (to Zr)", "isotope": "17O", "quadrupole_coupling_size_MHz": 0.485, "highest_NQR_line_MHz": 0.143}, "O3": {"Vzz_1e21_V_per_m2": 3.54, "asymmetry": 0.35, "Vzz_axis": "towards a neighbouring Si", "isotope": "17O", "quadrupole_coupling_size_MHz": 2.19, "highest_NQR_line_MHz": 0.644}, "O4": {"Vzz_1e21_V_per_m2": 3.66, "asymmetry": 0.09, "Vzz_axis": "towards a neighbouring Si", "isotope": "17O", "quadrupole_coupling_size_MHz": 2.27, "highest_NQR_line_MHz": 0.679}, "O5": {"Vzz_1e21_V_per_m2": 4.49, "asymmetry": 0.81, "Vzz_axis": "towards a neighbouring Si", "isotope": "17O", "quadrupole_coupling_size_MHz": 2.78, "highest_NQR_line_MHz": 0.758}, "O6": {"Vzz_1e21_V_per_m2": -1.34, "asymmetry": 0.64, "Vzz_axis": "towards a neighbouring Zr", "isotope": "17O", "quadrupole_coupling_size_MHz": 0.829, "highest_NQR_line_MHz": 0.233}, "O7": {"Vzz_1e21_V_per_m2": 4.19, "asymmetry": 0.3, "Vzz_axis": "at 12° to its shortest bond (to Si)", "isotope": "17O", "quadrupole_coupling_size_MHz": 2.59, "highest_NQR_line_MHz": 0.765}, "O8": {"Vzz_1e21_V_per_m2": 3.4, "asymmetry": 0.22, "Vzz_axis": "towards a neighbouring Si", "isotope": "17O", "quadrupole_coupling_size_MHz": 2.1, "highest_NQR_line_MHz": 0.625}, "O9": {"Vzz_1e21_V_per_m2": 7.02, "asymmetry": 0.27, "Vzz_axis": "along a", "isotope": "17O", "quadrupole_coupling_size_MHz": 4.34, "highest_NQR_line_MHz": 1.28}}}, "ground_state": {"method": "r²SCAN", "program": "dft", "energy_above_hull_meV_per_atom": 0, "magnetic_order": "none"}, "notes_on_the_results": {"notes": ["By Löwdin's projections, O1's p orbital along the axis of Vzz holds 1.64 electrons, and the two across it 1.75 each on average; O5's p orbital along the axis of Vzz holds 1.63 electrons, and the two across it 1.76 each on average; O9's p orbital along the axis of Vzz holds 1.61 electrons, and the two across it 1.79 each on average. These counts move charge from anions to cations, so they compare only between sites with like neighbours, and to about 0.03 electron. In our tests an imbalance of under 0.2 electron followed the gradient poorly.", "Where the asymmetry is near 1, Vzz's sign and axis say little."]}, "run_times": {"this_property": ["r²SCAN single point with electric field gradients (60 atoms, 54 k-points): 30 s on 16 vCPUs (AMD EPYC).", "r²SCAN single point (60 atoms, 54 k-points): 46 s on 16 vCPUs (AMD EPYC).", "Together these used 20 vCPU-minutes."]}}